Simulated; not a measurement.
{"series": "Dopants on 1.04% of the O sites of In₂O₃ (4.8×10²⁰ cm⁻³)", "what_changes": "the dopant", "about": "These values are gathered from the members' own records, and the series may have further members that aren't given here. A pair of members is compared in the methods that have both. The methods disagree on it if two put it in opposite orders, each by more than any stated margin, and it's otherwise too close to tell if one is within that margin. Signs are counted likewise. A percentage is null where the mean size is within the margin. Agreement between methods doesn't show that they're right.", "quantities": [{"quantity": "free electrons for each dopant, with holes negative", "methods_and_checks": ["Plane-wave PAW calculations in VASP 6.6.1 (our patched build) of ordered supercells with the undoped lattice, on r²SCAN's structures (with rVV10 in a layered host), with no spin–orbit coupling. Our own script unfolds their bands onto the host's."], "members": [{"member": "H", "r²SCAN": 1.0, "TASK": 1.0, "LAK": 1.0}, {"member": "F", "r²SCAN": 1.0, "TASK": 1.0, "LAK": 1.0}, {"member": "S", "note": "In r²SCAN, TASK and LAK other states lie between the host's edges, so the cell's own gap is narrower.", "r²SCAN": 0.0, "TASK": 0.0, "LAK": 0.0}, {"member": "Cl", "r²SCAN": 1.0, "TASK": 1.0, "LAK": 1.0}, {"member": "Se", "note": "In r²SCAN, TASK and LAK other states lie between the host's edges, so the cell's own gap is narrower.", "r²SCAN": 0.0, "TASK": 0.0, "LAK": 0.0}, {"member": "Br", "r²SCAN": 1.0, "TASK": 1.0, "LAK": 1.0}, {"member": "I", "r²SCAN": 1.0, "TASK": 1.0, "LAK": 1.0}], "agreement": {"margin": 0.15, "all methods": {"on_each_member's_sign": {"agree": 5, "disagree": 0, "too_close_to_tell": 2}, "on_each_pair's_order": {"agree": 10, "disagree": 0, "too_close_to_tell": 11}}, "TASK against r²SCAN": {"on_each_member's_sign": {"agree": 5, "disagree": 0, "too_close_to_tell": 2}, "on_each_pair's_order": {"agree": 10, "disagree": 0, "too_close_to_tell": 11}, "mean_difference": 0.0, "mean_absolute_difference_as_percent_of_the_mean_size": 0.0, "mean_absolute_difference_in_changes_between_members_as_percent_of_their_mean_size": 0.0}, "LAK against r²SCAN": {"on_each_member's_sign": {"agree": 5, "disagree": 0, "too_close_to_tell": 2}, "on_each_pair's_order": {"agree": 10, "disagree": 0, "too_close_to_tell": 11}, "mean_difference": 0.0, "mean_absolute_difference_as_percent_of_the_mean_size": 0.0, "mean_absolute_difference_in_changes_between_members_as_percent_of_their_mean_size": 0.0}}}, {"quantity": "the gap between the cell's own filled and empty bands, at the undoped lattice, in eV", "methods_and_checks": ["Plane-wave PAW calculations in VASP 6.6.1 (our patched build) of ordered supercells with the undoped lattice, on r²SCAN's structures (with rVV10 in a layered host), with no spin–orbit coupling. Our own script unfolds their bands onto the host's. It's over the k-points that were run, and counts the dopant's own bands. It's negative where they overlap, and isn't given where the carriers are clearly free or a band is partly filled. "], "members": [{"member": "H"}, {"member": "F"}, {"member": "S", "note": "In r²SCAN, TASK and LAK other states lie between the host's edges, so the cell's own gap is narrower.", "r²SCAN": 1.291, "TASK": 2.272, "LAK": 1.583}, {"member": "Cl"}, {"member": "Se", "note": "In r²SCAN, TASK and LAK other states lie between the host's edges, so the cell's own gap is narrower.", "r²SCAN": 1.021, "TASK": 1.964, "LAK": 1.287}, {"member": "Br"}, {"member": "I"}], "agreement": {"margin": 0.01, "all methods": {"on_each_member's_sign": {"agree": 2, "disagree": 0}, "on_each_pair's_order": {"agree": 1, "disagree": 0}}, "TASK against r²SCAN": {"on_each_member's_sign": {"agree": 2, "disagree": 0}, "on_each_pair's_order": {"agree": 1, "disagree": 0}, "mean_difference": 0.962, "mean_absolute_difference_as_percent_of_the_mean_size": 83.2, "mean_absolute_difference_in_changes_between_members_as_percent_of_their_mean_size": 14.1}, "LAK against r²SCAN": {"on_each_member's_sign": {"agree": 2, "disagree": 0}, "on_each_pair's_order": {"agree": 1, "disagree": 0}, "mean_difference": 0.279, "mean_absolute_difference_as_percent_of_the_mean_size": 24.1, "mean_absolute_difference_in_changes_between_members_as_percent_of_their_mean_size": 9.6}}}, {"quantity": "the change in the gap between the host's band edges, at the undoped lattice, in eV", "methods_and_checks": ["Plane-wave PAW calculations in VASP 6.6.1 (our patched build) of ordered supercells with the undoped lattice, on r²SCAN's structures (with rVV10 in a layered host), with no spin–orbit coupling. Our own script unfolds their bands onto the host's. None of these functionals has the carriers' dynamical screening, which narrows a real doped crystal's gap, and only the hybrid has part of their exchange. The gap's narrowing by carriers missed our check: for Si in β-Ga₂O₃ and Zn in GaAs, HSE06 gave only about 12% of that inferred from measurements, and the meta-GGAs about 5%. For 11 isovalent dopants in tetrahedral hosts and In₂O₃, HSE06's change of gap, with the lattice free, always had the measured sign, and a median error of 0.02 eV, or 18% (15 to 34% in the meta-GGAs). It missed our check on the differences between one host's dopants. The array's shape matters. For 147 dopants in two shapes of cell, scaled to one concentration, r²SCAN's change of gap differed by a median of 0.012 eV (28% of it), and for one in ten by over 0.04 eV, or more than its own size. The edges are the host's own, at 0.19 of the way from Γ to H and at Γ, and each is the mean of any states that the dopant splits, at one k-point of the cell. Its own states, a split-off one or another valley may lie further into the gap."], "members": [{"member": "H", "r²SCAN": 0.117, "TASK": 0.073, "LAK": 0.109}, {"member": "F", "r²SCAN": -0.028, "TASK": -0.042, "LAK": -0.026}, {"member": "S", "note": "In r²SCAN, TASK and LAK other states lie between the host's edges, so the cell's own gap is narrower.", "r²SCAN": 0.051, "TASK": 0.046, "LAK": 0.053}, {"member": "Cl", "r²SCAN": 0.006, "TASK": -0.014, "LAK": 0.013}, {"member": "Se", "note": "In r²SCAN, TASK and LAK other states lie between the host's edges, so the cell's own gap is narrower.", "r²SCAN": 0.052, "TASK": 0.044, "LAK": 0.057}, {"member": "Br", "r²SCAN": 0.005, "TASK": -0.02, "LAK": 0.014}, {"member": "I", "r²SCAN": 0.026, "TASK": -0.005, "LAK": 0.035}], "agreement": {"margin": 0.01, "all methods": {"on_each_member's_sign": {"agree": 4, "disagree": 2, "too_close_to_tell": 1}, "on_each_pair's_order": {"agree": 18, "disagree": 0, "too_close_to_tell": 3}}, "TASK against r²SCAN": {"on_each_member's_sign": {"agree": 4, "disagree": 0, "too_close_to_tell": 3}, "on_each_pair's_order": {"agree": 18, "disagree": 0, "too_close_to_tell": 3}, "mean_difference": -0.021, "mean_absolute_difference_as_percent_of_the_mean_size": 51.6, "mean_absolute_difference_in_changes_between_members_as_percent_of_their_mean_size": 30.3}, "LAK against r²SCAN": {"on_each_member's_sign": {"agree": 5, "disagree": 0, "too_close_to_tell": 2}, "on_each_pair's_order": {"agree": 19, "disagree": 0, "too_close_to_tell": 2}, "mean_difference": 0.00371, "mean_absolute_difference_as_percent_of_the_mean_size": 14.7, "mean_absolute_difference_in_changes_between_members_as_percent_of_their_mean_size": 12.2}}}, {"quantity": "the change in the gap once the lattice is free, in eV", "methods_and_checks": ["Plane-wave PAW calculations in VASP 6.6.1 (our patched build) of ordered supercells with the undoped lattice, on r²SCAN's structures (with rVV10 in a layered host), with no spin–orbit coupling. Our own script unfolds their bands onto the host's. None of these functionals has the carriers' dynamical screening, which narrows a real doped crystal's gap, and only the hybrid has part of their exchange. The gap's narrowing by carriers missed our check: for Si in β-Ga₂O₃ and Zn in GaAs, HSE06 gave only about 12% of that inferred from measurements, and the meta-GGAs about 5%. For 11 isovalent dopants in tetrahedral hosts and In₂O₃, HSE06's change of gap, with the lattice free, always had the measured sign, and a median error of 0.02 eV, or 18% (15 to 34% in the meta-GGAs). It missed our check on the differences between one host's dopants. The array's shape matters. For 147 dopants in two shapes of cell, scaled to one concentration, r²SCAN's change of gap differed by a median of 0.012 eV (28% of it), and for one in ten by over 0.04 eV, or more than its own size. The edges are the host's own, at 0.19 of the way from Γ to H and at Γ, and each is the mean of any states that the dopant splits, at one k-point of the cell. Its own states, a split-off one or another valley may lie further into the gap. To that is added the undoped host's change of gap, in r²SCAN, under the strain that would free the doped cell."], "members": [{"member": "H", "r²SCAN": 0.102, "TASK": 0.058, "LAK": 0.094}, {"member": "F", "r²SCAN": -0.047, "TASK": -0.061, "LAK": -0.045}, {"member": "S", "note": "In r²SCAN, TASK and LAK other states lie between the host's edges, so the cell's own gap is narrower.", "r²SCAN": 0.013, "TASK": 0.008, "LAK": 0.016}, {"member": "Cl", "r²SCAN": -0.041, "TASK": -0.061, "LAK": -0.033}, {"member": "Se", "note": "In r²SCAN, TASK and LAK other states lie between the host's edges, so the cell's own gap is narrower.", "r²SCAN": 0.003, "TASK": -0.005, "LAK": 0.008}, {"member": "Br", "r²SCAN": -0.053, "TASK": -0.078, "LAK": -0.044}, {"member": "I", "r²SCAN": -0.052, "TASK": -0.083, "LAK": -0.043}], "agreement": {"margin": 0.01, "all methods": {"on_each_member's_sign": {"agree": 5, "disagree": 0, "too_close_to_tell": 2}, "on_each_pair's_order": {"agree": 15, "disagree": 0, "too_close_to_tell": 6}}, "TASK against r²SCAN": {"on_each_member's_sign": {"agree": 5, "disagree": 0, "too_close_to_tell": 2}, "on_each_pair's_order": {"agree": 16, "disagree": 0, "too_close_to_tell": 5}, "mean_difference": -0.021, "mean_absolute_difference_as_percent_of_the_mean_size": 47.3, "mean_absolute_difference_in_changes_between_members_as_percent_of_their_mean_size": 27.0}, "LAK against r²SCAN": {"on_each_member's_sign": {"agree": 6, "disagree": 0, "too_close_to_tell": 1}, "on_each_pair's_order": {"agree": 15, "disagree": 0, "too_close_to_tell": 6}, "mean_difference": 0.004, "mean_absolute_difference_as_percent_of_the_mean_size": 14.1, "mean_absolute_difference_in_changes_between_members_as_percent_of_their_mean_size": 10.9}}}, {"quantity": "the Fermi level's depth into the conduction band, in eV", "methods_and_checks": ["Plane-wave PAW calculations in VASP 6.6.1 (our patched build) of ordered supercells with the undoped lattice, on r²SCAN's structures (with rVV10 in a layered host), with no spin–orbit coupling. Our own script unfolds their bands onto the host's. The rise of the absorption edge, or of the Fermi level over the valence edge, missed our check: for 10 donors in oxides and GaN, HSE06's was always above the measured one, by a median of 0.24 eV, or 82%, and the meta-GGAs' by 0.23 to 0.29 eV. It had the right order in 39 of the 41 pairs of one lab's samples that differ by over 0.05 eV. Between two shapes of cell, for 120 donors and acceptors in r²SCAN, the dopant's effect on the Fermi level differed by a median of 0.006 eV (2% of its depth), and for one in ten by over 0.04 eV (9%). Its effect on the mass differed by under 4% of the mass for nine in ten."], "members": [{"member": "H", "r²SCAN": 0.77, "TASK": 0.707, "LAK": 0.748}, {"member": "F", "r²SCAN": 0.843, "TASK": 0.757, "LAK": 0.81}, {"member": "Cl", "r²SCAN": 0.842, "TASK": 0.757, "LAK": 0.81}, {"member": "Br", "r²SCAN": 0.843, "TASK": 0.759, "LAK": 0.81}, {"member": "I", "r²SCAN": 0.841, "TASK": 0.758, "LAK": 0.809}], "agreement": {"margin": 0.03, "all methods": {"on_each_member's_sign": {"agree": 5, "disagree": 0}, "on_each_pair's_order": {"agree": 4, "disagree": 0, "too_close_to_tell": 6}}, "TASK against r²SCAN": {"on_each_member's_sign": {"agree": 5, "disagree": 0}, "on_each_pair's_order": {"agree": 4, "disagree": 0, "too_close_to_tell": 6}, "mean_difference": -0.0802, "mean_absolute_difference_as_percent_of_the_mean_size": 9.7, "mean_absolute_difference_in_changes_between_members_as_percent_of_their_mean_size": null}, "LAK against r²SCAN": {"on_each_member's_sign": {"agree": 5, "disagree": 0}, "on_each_pair's_order": {"agree": 4, "disagree": 0, "too_close_to_tell": 6}, "mean_difference": -0.0304, "mean_absolute_difference_as_percent_of_the_mean_size": 3.7, "mean_absolute_difference_in_changes_between_members_as_percent_of_their_mean_size": null}}}, {"quantity": "the electrons' optical mass, in free electron masses", "methods_and_checks": ["Plane-wave PAW calculations in VASP 6.6.1 (our patched build) of ordered supercells with the undoped lattice, on r²SCAN's structures (with rVV10 in a layered host), with no spin–orbit coupling. Our own script unfolds their bands onto the host's. The masses missed our check against measured plasma energies: for 10 pairs of host and dopant, HSE06's median error was 32%, and the meta-GGAs' 19 to 34%. In HSE06, Mo in In₂O₃ got no mass, and counts as a miss. P in Ge was within 1%, Sn in In₂O₃ about 10% too light, C in GaAs 45% too heavy, and Nb in SrTiO₃ 65% too light. Two labs' masses for Al in ZnO themselves differ by a factor of 1.8. Between two shapes of cell, for 120 donors and acceptors in r²SCAN, the dopant's effect on the Fermi level differed by a median of 0.006 eV (2% of its depth), and for one in ten by over 0.04 eV (9%). Its effect on the mass differed by under 4% of the mass for nine in ten."], "members": [{"member": "H", "r²SCAN": 0.347, "TASK": 0.362, "LAK": 0.353}, {"member": "F", "r²SCAN": 0.33, "TASK": 0.345, "LAK": 0.335}, {"member": "Cl", "r²SCAN": 0.329, "TASK": 0.345, "LAK": 0.335}, {"member": "Br", "r²SCAN": 0.329, "TASK": 0.345, "LAK": 0.335}, {"member": "I", "r²SCAN": 0.33, "TASK": 0.346, "LAK": 0.336}], "agreement": {"margin": 0.03, "all methods": {"on_each_member's_sign": {"agree": 5, "disagree": 0}, "on_each_pair's_order": {"agree": 0, "disagree": 0, "too_close_to_tell": 10}}, "TASK against r²SCAN": {"on_each_member's_sign": {"agree": 5, "disagree": 0}, "on_each_pair's_order": {"agree": 0, "disagree": 0, "too_close_to_tell": 10}, "mean_difference": 0.0156, "mean_absolute_difference_as_percent_of_the_mean_size": 4.7, "mean_absolute_difference_in_changes_between_members_as_percent_of_their_mean_size": null}, "LAK against r²SCAN": {"on_each_member's_sign": {"agree": 5, "disagree": 0}, "on_each_pair's_order": {"agree": 0, "disagree": 0, "too_close_to_tell": 10}, "mean_difference": 0.0058, "mean_absolute_difference_as_percent_of_the_mean_size": 1.7, "mean_absolute_difference_in_changes_between_members_as_percent_of_their_mean_size": null}}}, {"quantity": "the electrons' optical mass over that of the undoped host's rigid bands with as many, less one, in %", "methods_and_checks": ["Plane-wave PAW calculations in VASP 6.6.1 (our patched build) of ordered supercells with the undoped lattice, on r²SCAN's structures (with rVV10 in a layered host), with no spin–orbit coupling. Our own script unfolds their bands onto the host's. Between two shapes of cell, for 120 donors and acceptors in r²SCAN, the dopant's effect on the Fermi level differed by a median of 0.006 eV (2% of its depth), and for one in ten by over 0.04 eV (9%). Its effect on the mass differed by under 4% of the mass for nine in ten."], "members": [{"member": "H", "r²SCAN": 6.0, "TASK": 5.0, "LAK": 5.0}, {"member": "F", "r²SCAN": 0.0, "TASK": 0.0, "LAK": 0.0}, {"member": "Cl", "r²SCAN": 0.0, "TASK": 0.0, "LAK": 0.0}, {"member": "Br", "r²SCAN": 0.0, "TASK": 0.0, "LAK": 0.0}, {"member": "I", "r²SCAN": 0.0, "TASK": 0.0, "LAK": 1.0}], "agreement": {"margin": 8.0, "all methods": {"on_each_member's_sign": {"agree": 0, "disagree": 0, "too_close_to_tell": 5}, "on_each_pair's_order": {"agree": 0, "disagree": 0, "too_close_to_tell": 10}}, "TASK against r²SCAN": {"on_each_member's_sign": {"agree": 0, "disagree": 0, "too_close_to_tell": 5}, "on_each_pair's_order": {"agree": 0, "disagree": 0, "too_close_to_tell": 10}, "mean_difference": -0.2, "mean_absolute_difference_as_percent_of_the_mean_size": null, "mean_absolute_difference_in_changes_between_members_as_percent_of_their_mean_size": null}, "LAK against r²SCAN": {"on_each_member's_sign": {"agree": 0, "disagree": 0, "too_close_to_tell": 5}, "on_each_pair's_order": {"agree": 0, "disagree": 0, "too_close_to_tell": 10}, "mean_difference": 0.0, "mean_absolute_difference_as_percent_of_the_mean_size": null, "mean_absolute_difference_in_changes_between_members_as_percent_of_their_mean_size": null}}}, {"quantity": "the rise of the vertical absorption edge with electrons, at the undoped lattice, in eV", "methods_and_checks": ["Plane-wave PAW calculations in VASP 6.6.1 (our patched build) of ordered supercells with the undoped lattice, on r²SCAN's structures (with rVV10 in a layered host), with no spin–orbit coupling. Our own script unfolds their bands onto the host's. None of these functionals has the carriers' dynamical screening, which narrows a real doped crystal's gap, and only the hybrid has part of their exchange. The rise of the absorption edge, or of the Fermi level over the valence edge, missed our check: for 10 donors in oxides and GaN, HSE06's was always above the measured one, by a median of 0.24 eV, or 82%, and the meta-GGAs' by 0.23 to 0.29 eV. It had the right order in 39 of the 41 pairs of one lab's samples that differ by over 0.05 eV."], "members": [{"member": "H", "r²SCAN": 0.892, "TASK": 0.786, "LAK": 0.86}, {"member": "F", "r²SCAN": 0.819, "TASK": 0.721, "LAK": 0.788}, {"member": "Cl", "r²SCAN": 0.852, "TASK": 0.749, "LAK": 0.826}, {"member": "Br", "r²SCAN": 0.852, "TASK": 0.745, "LAK": 0.828}, {"member": "I", "r²SCAN": 0.872, "TASK": 0.759, "LAK": 0.847}], "agreement": {"margin": 0.03, "all methods": {"on_each_member's_sign": {"agree": 5, "disagree": 0}, "on_each_pair's_order": {"agree": 4, "disagree": 0, "too_close_to_tell": 6}}, "TASK against r²SCAN": {"on_each_member's_sign": {"agree": 5, "disagree": 0}, "on_each_pair's_order": {"agree": 4, "disagree": 0, "too_close_to_tell": 6}, "mean_difference": -0.105, "mean_absolute_difference_as_percent_of_the_mean_size": 12.3, "mean_absolute_difference_in_changes_between_members_as_percent_of_their_mean_size": 20.5}, "LAK against r²SCAN": {"on_each_member's_sign": {"agree": 5, "disagree": 0}, "on_each_pair's_order": {"agree": 6, "disagree": 0, "too_close_to_tell": 4}, "mean_difference": -0.0276, "mean_absolute_difference_as_percent_of_the_mean_size": 3.2, "mean_absolute_difference_in_changes_between_members_as_percent_of_their_mean_size": 13.3}}}, {"quantity": "the lattice's mean linear strain over the dopants' density, in Å³", "methods_and_checks": ["r²SCAN in VASP 6.6.1 (our patched build): the stress of an ordered supercell, relaxed at the undoped lattice, over the host's stiffness. Against measured lattices, for 17 dopants in Si, Ge, diamond, GaAs, GaSb and two oxides, the median error in the strain over the dopants' density was 0.25 Å³, or 9%, with every sign right, which passed our check. In those oxides, Nb's in SrTiO₃ was 1% too large, and Sn's in In₂O₃ 37% too small. It has no layered host."], "members": [{"member": "H", "r²SCAN": 1.82}, {"member": "F", "r²SCAN": 2.34}, {"member": "S", "note": "In r²SCAN, TASK and LAK other states lie between the host's edges, so the cell's own gap is narrower.", "r²SCAN": 4.63}, {"member": "Cl", "r²SCAN": 5.72}, {"member": "Se", "note": "In r²SCAN, TASK and LAK other states lie between the host's edges, so the cell's own gap is narrower.", "r²SCAN": 6.05}, {"member": "Br", "r²SCAN": 7.14}, {"member": "I", "r²SCAN": 9.57}]}, {"quantity": "the scattering potential for electrons, in eV Å³", "methods_and_checks": ["Plane-wave PAW calculations in VASP 6.6.1 (our patched build) of ordered supercells with the undoped lattice, on r²SCAN's structures (with rVV10 in a layered host), with no spin–orbit coupling. Our own script unfolds their bands onto the host's. The array folds host states near the conduction edge onto each other, and the dopant's self-consistent potential mixes them. The scattering potential is the root-mean-square matrix element between those that first become nearly level, about 0.99 eV from the edge and 0.54 Å⁻¹ apart, times the cell's volume. Where a second band is nearly level at the same wavevector, the mean includes the element with it too, which may be zero by symmetry. In the Born approximation the rate of scattering between them goes as its square. It isn't a mobility, and says nothing of scattering between other states. It's left out where the dopant mixes them strongly with further levels. It hasn't been checked against measurements."], "members": [{"member": "H", "r²SCAN": 160.0, "TASK": 150.0, "LAK": 150.0}, {"member": "F", "r²SCAN": 42.0, "TASK": 49.0, "LAK": 51.0}, {"member": "S", "note": "In r²SCAN, TASK and LAK other states lie between the host's edges, so the cell's own gap is narrower.", "r²SCAN": 19.0, "TASK": 21.0, "LAK": 24.0}, {"member": "Cl", "r²SCAN": 15.0, "TASK": 26.0, "LAK": 15.0}, {"member": "Se", "note": "In r²SCAN, TASK and LAK other states lie between the host's edges, so the cell's own gap is narrower.", "r²SCAN": 10.0, "TASK": 10.0, "LAK": 13.0}, {"member": "Br", "r²SCAN": 25.0, "TASK": 40.0, "LAK": 22.0}, {"member": "I", "r²SCAN": 23.0, "TASK": 39.0, "LAK": 20.0}], "agreement": {"margin": 10.0, "all methods": {"on_each_member's_sign": {"agree": 6, "disagree": 0, "too_close_to_tell": 1}, "on_each_pair's_order": {"agree": 9, "disagree": 0, "too_close_to_tell": 12}}, "TASK against r²SCAN": {"on_each_member's_sign": {"agree": 6, "disagree": 0, "too_close_to_tell": 1}, "on_each_pair's_order": {"agree": 11, "disagree": 0, "too_close_to_tell": 10}, "mean_difference": 5.86, "mean_absolute_difference_as_percent_of_the_mean_size": 20.7, "mean_absolute_difference_in_changes_between_members_as_percent_of_their_mean_size": 22.9}, "LAK against r²SCAN": {"on_each_member's_sign": {"agree": 6, "disagree": 0, "too_close_to_tell": 1}, "on_each_pair's_order": {"agree": 11, "disagree": 0, "too_close_to_tell": 10}, "mean_difference": 0.143, "mean_absolute_difference_as_percent_of_the_mean_size": 11.2, "mean_absolute_difference_in_changes_between_members_as_percent_of_their_mean_size": 15.5}}}]}